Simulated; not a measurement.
{"formula": "Pt2Si", "space_group": "I4/mmm", "property": "relaxed structure and ground state", "method": {"name": "LAK", "program": "VASP 6.6.1", "in_general": "The crystal is relaxed with density functional theory in VASP, a plane-wave PAW code, using LAK, a meta-GGA functional, with spin. DFT starts from a learned potential's guess (PET-MAD or PET-OMat) where that lies near the starting structure, and from the starting structure too where the guess goes far. A few collinear magnetic orders are tried wherever a moment survives, and the relaxation keeps the starting symmetry unless such an order lowers it. All this is at 0 K, for perfectly ordered crystals, without zero-point energy, spin–orbit coupling, a Hubbard U or long-range dispersion forces. VASP gives the energies, forces and stresses, and our own optimiser moves the atoms and the cell, with the stress corrected for the finite cutoff."}, "values": {"volume_Å3_per_atom": 15.86, "density_g_per_cm3": 14.6, "formation_energy_eV_per_atom": -0.73, "band_gap_eV": 0.0, "magnetic_order": "none"}, "structure": {"cell": {"a": 3.982, "c": 6.001}, "sites": [["Pt", "4d", 0, 0.5, 0.25], ["Si", "2a", 0, 0, 0]], "relaxed_in": "LAK", "starting_structure": "a measured one from the Crystallography Open Database", "before_relaxation": {"space_group": "I4/mmm", "cell": {"a": 3.948, "c": 5.963}, "sites": [["Pt", "4d", 0, 0.5, 0.25], ["Si", "2a", 0, 0, 0]]}}, "measured": ["Measured at an unlisted temperature: a = 3.948 Å and c = 5.963 Å (Zeitschrift für Metallkunde 69, 524, 1978; COD 1539010). The relaxed volume is 2.4% larger."], "notes_on_the_results": {"notes": ["Relaxed Pt₂Si: space group I4/mmm, 3 atoms in the primitive cell, 15.86 Å³ per atom, 14.60 g/cm³", "Neighbours: Pt has 4 Si at 2.49 Å and 6 Pt (4 at 2.82 and 2 at 3.00 Å). Si has 8 Pt at 2.49 Å [cube]. The shortest Si–Si distance is 3.98 Å.", "Formation energy: −0.730 eV per atom, from fcc Pt (space group Fm-3m, ferromagnetic in LAK, unlike the real metal) and Si (space group Fd-3m).", "Magnetism: no moments. No lower state came from starting with parallel spins.", "Band gap (LAK): none, so it is a metal. The density of states at the Fermi level, averaged over about 0.1 eV, is 0.24 per eV per atom."]}, "run_times": {"this_calculation": ["VASP, LAK single point, 3 runs (3 atoms, light settings): from 23 s (8×8×8 k-mesh) to 52 s (8×8×8 k-mesh, spin-polarised) on 4 vCPUs (AMD EPYC), summing to 1.8 min.", "The learned potential PET-OMat, finite-difference Hessian to precondition DFT's relaxation, 2 runs (3 atoms): 7 to 9 s each on 4 vCPUs.", "VASP, LAK relaxation (3 atoms, 432 k-points, 5 steps): 2.4 min on 4 vCPUs (AMD EPYC).", "VASP, LAK relaxation (3 atoms, 2,400 k-points, 4 steps): 2.5 min on 16 vCPUs (AMD EPYC).", "VASP, LAK single point with band energies (3 atoms, 10×10×10 k-mesh, bands at 215 k-points): 2.0 min on 4 vCPUs (AMD EPYC).", "Together these used 67 vCPU-minutes."]}}